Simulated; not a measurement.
{"material": "amorphous SiO₂/largely crystalline HfO₂ with an oxide layer of 75% Ti and 25% Tc", "family": "dipole layers between amorphous silica and largely crystalline hafnia", "design": {"dopant": "Tc", "codopant": "Ti", "share": 75}, "added_cations_1e14_per_cm2": {"Tc": 1.81, "Ti": 5.44}, "method": "Learned potentials made this structure. NEP89 quenched the two films, and PET-MAD relaxed them, and then, with every mass set to 25 u, melted the middle of the stack at 5000 K, held it at 3200 K for 4.5 ps, cooled it to 1400 K in 9 ps and then to 100 K, and relaxed it. r²SCAN at 500 eV (PAW, Γ point, dipole correction) then relaxed it for up to 12 steps, towards 0.12 eV/Å. Atoms tagged 0 stayed where the potentials put them, and those tagged 2 moved as one body. The undoped stacks' and crystalline oxides' values were calculated beforehand in the DFT code, with the same PAW files. A threshold shift is the vacuum step of a blank, which is the same stack with a layer of HfO₂, less this stack's. In trials with Tc alone, no chain of bonds joined the silica to the hafnia in 8 of 11 cells. The shift of such a cell is that of two separate faces with the oxide between them, and not of a bonded gate stack.", "check_against_measurements": "This method missed its check: for six elements, differences between mean shifts were 0.32 V off, where 0.25 was allowed and predicting no change gives 0.44. That supports a large change's direction, and not its size. The other quantities are unchecked. No measured shift was compared for Tc. Measured with Ti alone, in other stacks: about +0.25 V for 1 nm of its oxide (Maeng et al., Applied Physics Letters 96, 082905, 2010).", "limits": "There is no silicon channel, gate metal or fixed charge, and the layer was put at the interface by hand. The potentials have no explicit long-range electrostatics. PET-MAD's energies favour large dipoles more than r²SCAN's do, so it probably exaggerates differences between layers. The slab's free faces can set its gap. The melt's height is fixed by an assumed volume for each oxide, which the added thickness mostly repeats.", "note": "This is one small glass. Its step scatters from glass to glass by 0.6 to 1.2 V, depending on the layer, so only the mean of many is a prediction. A state's shares are as the DFT code divides it among the atoms, and another division would give other shares.", "zero_of_the_shifts": "The blank only adds HfO₂ to HfO₂, which should shift nothing, yet its vacuum step lies 0.26 ± 0.05 V from that of the stack with no layer, for an unknown cause. So the zero of these shifts is unsure by about that much, and those from the blank were mostly more negative than the measured ones.", "threshold_shift_of_all_cells_V": {"mean": -0.349, "standard_error": 0.079, "cells": 114, "mean_from_the_stack_with_no_layer": -0.101}, "left_out_of_the_mean_because": "the gap was under 0.2 eV", "r2SCAN": {"vacuum_step_hafnia_less_silica_eV": -2.196, "slab_gap_eV": 0.017, "highest_filled_state_shares": {"O": 0.96, "Si": 0.04, "Hf": 0.0, "Ti": 0.0, "Tc": 0.0}, "lowest_empty_state_shares": {"O": 0.46, "Si": 0.0, "Hf": 0.03, "Ti": 0.0, "Tc": 0.51}, "threshold_shift_V": 1.169, "largest_force_left_eV_per_angstrom": 1.034, "dopants": {"Tc": {"effective_coordination_number": 3.81, "oxygen_bond_angstrom": 1.725, "share_of_its_oxygens_on_Si": 0.12, "share_of_its_oxygens_on_Hf": 0.38}, "Ti": {"effective_coordination_number": 3.98, "oxygen_bond_angstrom": 1.84, "share_of_its_oxygens_on_Si": 0.35, "share_of_its_oxygens_on_Hf": 0.4}}, "Si_O_Si_bridges": 43, "oxygens_on_one_Si": 10, "O_O_bonds": 0}, "structure_from_the_learned_potentials": {"cell_angstrom": [10.5, 10.5, 30.0], "elements": "O Si O Si O O O O O O Si O Si O O O O Si O Si O O O Si O O Si O O O O Si Si Si O O Si O Si O O O O O O O Si Si Si O Si O Si Si O Si O O O O Si O Si Si O O O O O O Si O O Hf O O O O O O O Hf O O Hf O O Hf Hf Hf Hf O O O O O Hf O O O O O Hf O Hf Hf Hf O Hf O Hf Hf O O O Hf O Hf Hf O O O O Hf O O O O O O Hf O O Hf O O Hf O O Hf Hf O O O O Ti Ti O O O O O O O O O O Tc O O O Ti O O Tc Ti Ti O O O Ti", "tags": "100011000101101101011011100110011111000111001110001001111000010000000100112112122211122211122211212112212121122112112112212212222112221121122211111111111111111111111111111", "positions_angstrom": [[1.264, 3.632, 9.898], [8.499, 0.38, 6.532], [6.005, 5.307, 8.124], [9.253, 5.872, 7.067], [5.323, 1.812, 12.211], [6.663, 3.257, 10.25], [2.183, 1.842, 8.313], [8.112, 10.235, 7.975], [0.698, 2.908, 6.392], [6.711, 9.122, 9.73], [9.8, 2.844, 7.239], [7.129, 6.495, 13.712], [0.997, 2.093, 9.372], [5.594, 0.103, 7.506], [2.594, 5.344, 11.531], [0.005, 0.615, 13.106], [1.512, 9.627, 7.981], [6.523, 9.584, 11.268], [10.091, 1.973, 8.576], [7.408, 8.098, 13.787], [4.49, 4.522, 9.885], [7.318, 10.379, 5.52], [2.614, 0.955, 12.782], [4.247, 5.38, 11.226], [5.92, 0.99, 9.63], [7.854, 5.862, 6.234], [1.434, 7.113, 6.218], [3.18, 7.738, 15.41], [2.832, 8.535, 9.963], [1.994, 0.681, 5.952], [9.397, 4.352, 7.606], [2.286, 7.766, 14.024], [1.122, 1.413, 12.25], [1.951, 3.862, 11.329], [1.59, 6.293, 13.929], [4.886, 9.5, 11.536], [5.011, 2.874, 6.317], [5.503, 6.865, 6.017], [4.252, 7.87, 6.024], [7.218, 8.554, 12.269], [2.932, 8.156, 12.628], [0.999, 1.102, 10.661], [9.069, 6.907, 8.33], [4.816, 9.271, 5.309], [7.59, 6.021, 18.403], [4.597, 6.939, 10.998], [3.842, 2.064, 12.772], [2.5, 8.381, 8.373], [2.096, 2.129, 6.708], [8.59, 2.023, 6.51], [3.809, 8.323, 11.238], [5.71, 4.23, 5.736], [5.738, 3.947, 9.0], [6.027, 5.308, 13.827], [6.743, 3.997, 14.47], [6.353, 1.783, 10.948], [9.681, 4.854, 14.006], [1.685, 7.072, 7.837], [0.053, 6.23, 6.099], [9.991, 10.393, 6.226], [1.025, 9.971, 6.451], [5.234, 4.941, 12.457], [6.66, 10.376, 8.687], [6.28, 5.552, 6.523], [3.852, 8.416, 7.491], [5.303, 1.534, 5.435], [3.381, 3.003, 6.283], [5.571, 2.79, 7.862], [1.128, 8.597, 5.623], [3.312, 3.028, 11.59], [5.718, 0.02, 5.882], [2.946, 6.941, 5.532], [4.453, 2.223, 17.107], [9.758, 1.337, 20.533], [6.363, 9.298, 22.872], [0.513, 5.435, 16.386], [1.463, 3.439, 14.843], [6.361, 4.051, 22.873], [1.171, 5.27, 21.012], [8.114, 3.725, 24.684], [8.113, 8.976, 24.684], [4.611, 5.166, 23.166], [8.929, 8.638, 14.174], [2.732, 0.337, 18.977], [8.066, 3.833, 19.299], [9.862, 9.299, 22.868], [1.12, 1.283, 24.631], [8.112, 10.414, 23.158], [1.35, 4.059, 19.006], [2.774, 1.549, 20.579], [9.905, 6.384, 20.545], [9.865, 1.325, 22.677], [4.614, 1.283, 24.631], [2.859, 4.052, 22.874], [0.954, 2.566, 20.329], [3.963, 2.582, 14.305], [4.613, 10.413, 23.159], [8.158, 0.072, 21.073], [1.11, 3.723, 24.691], [3.169, 8.364, 19.61], [1.464, 9.06, 17.38], [6.362, 6.575, 22.682], [2.862, 7.829, 24.263], [5.962, 8.311, 19.812], [2.862, 2.576, 24.258], [6.42, 6.405, 20.492], [9.862, 2.579, 24.259], [2.461, 5.697, 18.781], [6.304, 10.006, 16.459], [1.108, 8.976, 24.685], [1.112, 5.164, 23.166], [1.228, 9.382, 19.371], [9.919, 4.807, 19.128], [2.865, 1.329, 22.671], [0.876, 7.794, 20.54], [2.726, 6.637, 20.521], [4.608, 3.723, 24.687], [7.828, 9.463, 19.546], [4.575, 9.759, 19.248], [9.865, 4.048, 22.872], [8.105, 1.286, 24.628], [9.256, 2.136, 18.49], [1.118, 6.536, 24.635], [1.111, 10.415, 23.158], [6.394, 0.028, 18.478], [2.867, 6.579, 22.679], [2.861, 9.304, 22.876], [9.862, 6.575, 22.681], [8.114, 6.535, 24.637], [1.315, 8.984, 14.548], [4.812, 3.937, 18.228], [6.36, 1.326, 22.672], [4.613, 8.973, 24.684], [6.363, 7.827, 24.263], [8.376, 7.711, 20.291], [8.139, 5.321, 21.011], [9.862, 7.831, 24.26], [4.546, 5.909, 21.001], [4.446, 0.294, 20.928], [6.36, 2.578, 24.256], [8.114, 5.165, 23.164], [4.612, 6.532, 24.641], [5.042, 5.961, 17.668], [3.366, 3.208, 19.516], [9.956, 0.301, 15.969], [7.302, 2.917, 15.812], [3.929, 6.079, 16.332], [6.839, 1.18, 15.638], [2.424, 0.763, 15.794], [8.366, 2.695, 20.784], [6.13, 4.431, 19.706], [7.811, 8.726, 17.384], [6.815, 3.45, 17.497], [3.324, 4.392, 16.599], [1.238, 2.757, 17.382], [6.444, 8.789, 14.895], [9.134, 2.989, 15.921], [0.657, 4.951, 14.776], [4.402, 9.582, 17.02], [4.889, 5.809, 14.866], [1.151, 0.151, 21.026], [3.13, 2.476, 15.954], [10.114, 7.29, 18.2], [8.669, 6.478, 15.9], [8.586, 7.092, 17.45], [10.185, 9.922, 14.434], [2.646, 9.539, 16.23], [7.289, 0.545, 11.568], [9.814, 10.125, 19.161], [0.926, 3.071, 12.364], [10.157, 1.908, 16.94]]}, "structure_after_r2SCAN": {"cell_angstrom": [10.5, 10.5, 30.0], "elements": "O Si O Si O O O O O O Si O Si O O O O Si O Si O O O Si O O Si O O O O Si Si Si O O Si O Si O O O O O O O Si Si Si O Si O Si Si O Si O O O O Si O Si Si O O O O O O Si O O Hf O O O O O O O Hf O O Hf O O Hf Hf Hf Hf O O O O O Hf O O O O O Hf O Hf Hf Hf O Hf O Hf Hf O O O Hf O Hf Hf O O O O Hf O O O O O O Hf O O Hf O O Hf O O Hf Hf O O O O Ti Ti O O O O O O O O O O Tc O O O Ti O O Tc Ti Ti O O O Ti", "tags": "100011000101101101011011100110011111000111001110001001111000010000000100112112122211122211122211212112212121122112112112212212222112221121122211111111111111111111111111111", "positions_angstrom": [[1.249, 3.646, 9.882], [8.499, 0.38, 6.532], [6.005, 5.307, 8.124], [9.253, 5.872, 7.067], [5.298, 1.802, 12.233], [6.643, 3.25, 10.256], [2.183, 1.842, 8.313], [8.112, 10.235, 7.975], [0.698, 2.908, 6.392], [6.724, 9.128, 9.739], [9.8, 2.844, 7.239], [7.272, 6.381, 13.513], [0.997, 2.1, 9.372], [5.594, 0.103, 7.506], [2.639, 5.313, 11.55], [-0.028, 0.63, 13.102], [1.512, 9.627, 7.981], [6.524, 9.598, 11.278], [10.091, 1.973, 8.576], [7.445, 7.978, 13.754], [4.481, 4.531, 9.86], [7.318, 10.379, 5.52], [2.584, 0.95, 12.8], [4.278, 5.373, 11.213], [5.893, 0.974, 9.64], [7.854, 5.862, 6.234], [1.434, 7.113, 6.218], [3.293, 7.825, 15.263], [2.854, 8.525, 9.945], [1.994, 0.681, 5.952], [9.397, 4.352, 7.606], [2.291, 7.765, 13.96], [1.102, 1.424, 12.259], [1.969, 3.85, 11.302], [1.683, 6.231, 14.003], [4.885, 9.498, 11.537], [5.011, 2.874, 6.317], [5.503, 6.865, 6.017], [4.252, 7.87, 6.024], [7.206, 8.589, 12.3], [2.88, 8.135, 12.543], [0.986, 1.12, 10.665], [9.069, 6.907, 8.33], [4.816, 9.271, 5.309], [7.458, 5.898, 18.48], [4.628, 6.935, 11.013], [3.801, 2.07, 12.756], [2.5, 8.381, 8.373], [2.096, 2.129, 6.708], [8.59, 2.023, 6.51], [3.825, 8.317, 11.216], [5.71, 4.23, 5.736], [5.738, 3.947, 9.0], [6.185, 5.188, 13.717], [6.87, 3.834, 14.28], [6.32, 1.779, 10.959], [9.752, 4.94, 13.883], [1.685, 7.072, 7.837], [0.053, 6.23, 6.099], [9.991, 10.393, 6.226], [1.025, 9.971, 6.451], [5.27, 4.876, 12.404], [6.66, 10.376, 8.687], [6.28, 5.552, 6.523], [3.852, 8.416, 7.491], [5.303, 1.534, 5.435], [3.381, 3.003, 6.283], [5.571, 2.79, 7.862], [1.128, 8.597, 5.623], [3.296, 2.947, 11.494], [5.718, 0.02, 5.882], [2.946, 6.941, 5.532], [4.251, 2.725, 17.165], [9.534, 1.05, 20.514], [6.164, 9.0, 22.882], [0.243, 5.37, 16.339], [1.182, 3.249, 14.862], [6.162, 3.754, 22.884], [0.964, 5.024, 21.039], [7.915, 3.428, 24.695], [7.914, 8.679, 24.695], [4.412, 4.868, 23.177], [8.956, 8.509, 14.168], [2.56, 0.063, 18.968], [7.921, 3.631, 19.165], [9.663, 9.002, 22.879], [0.921, 0.985, 24.642], [7.913, 10.117, 23.169], [1.1, 3.716, 19.212], [2.587, 1.2, 20.623], [9.678, 6.176, 20.561], [9.666, 1.027, 22.688], [4.415, 0.985, 24.642], [2.66, 3.755, 22.884], [0.737, 2.249, 20.497], [3.844, 2.663, 14.268], [4.415, 10.116, 23.17], [7.971, -0.219, 21.093], [0.911, 3.426, 24.702], [2.986, 8.056, 19.574], [1.436, 8.891, 17.304], [6.164, 6.278, 22.692], [2.663, 7.532, 24.274], [5.776, 8.036, 19.822], [2.663, 2.279, 24.269], [6.273, 6.163, 20.51], [9.664, 2.281, 24.27], [2.464, 5.223, 18.898], [6.248, 9.803, 16.47], [0.909, 8.679, 24.696], [0.913, 4.866, 23.177], [1.041, 9.097, 19.311], [9.755, 4.631, 19.127], [2.666, 1.032, 22.682], [0.711, 7.523, 20.54], [2.537, 6.391, 20.583], [4.409, 3.426, 24.698], [7.646, 9.167, 19.575], [4.406, 9.471, 19.231], [9.666, 3.751, 22.883], [7.906, 0.989, 24.639], [9.406, 1.993, 18.406], [0.92, 6.238, 24.646], [0.912, 10.118, 23.169], [6.249, -0.233, 18.528], [2.668, 6.282, 22.69], [2.662, 9.006, 22.887], [9.663, 6.277, 22.692], [7.915, 6.237, 24.648], [1.303, 8.959, 14.483], [4.233, 4.19, 18.534], [6.162, 1.028, 22.683], [4.415, 8.675, 24.695], [6.164, 7.529, 24.274], [8.141, 7.475, 20.504], [7.95, 5.017, 21.011], [9.664, 7.534, 24.271], [4.365, 5.605, 20.968], [4.251, -0.042, 20.943], [6.161, 2.28, 24.267], [7.915, 4.867, 23.175], [4.414, 6.235, 24.652], [4.777, 5.969, 17.664], [3.095, 2.942, 19.761], [10.017, 0.13, 15.962], [7.375, 2.752, 15.693], [3.966, 6.14, 16.078], [6.767, 0.99, 15.707], [2.434, 0.822, 15.889], [8.104, 2.352, 20.587], [5.951, 4.236, 19.563], [7.697, 8.504, 17.406], [7.146, 3.34, 17.32], [2.879, 4.725, 16.11], [1.305, 2.735, 17.404], [6.474, 8.578, 14.918], [9.23, 2.749, 15.734], [0.65, 4.896, 14.779], [4.316, 9.473, 17.014], [5.174, 5.759, 14.843], [0.988, -0.203, 21.018], [2.957, 2.657, 15.909], [9.956, 7.138, 18.272], [8.374, 6.175, 15.884], [8.472, 6.86, 17.403], [10.158, 9.857, 14.374], [2.588, 9.552, 16.197], [7.28, 0.565, 11.574], [9.617, 9.871, 19.17], [0.952, 3.094, 12.367], [10.257, 1.802, 16.838]]}, "run_times": ["melt and quench of 2 cells with the learned potential PET-MAD, 64 runs (171 atoms): 2,274 to 5,690 s each on 4 vCPUs (AMD EPYC, Intel Xeon).", "r²SCAN relaxation, 128 runs (171 atoms): 137 to 883 s each on 16 vCPUs (AMD EPYC, Intel Xeon).", "HSE06 single point, 3 runs (171 atoms): 1,009 to 1,162 s each on 16 vCPUs (AMD EPYC)."]}